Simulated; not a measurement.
{"formula": "SnGeSe2", "space_group": "Pmc2_1", "property": "effective masses", "method": {"name": "r²SCAN+rVV10 without spin–orbit coupling or phonons, as the bare bands' conductivity masses, averaged over each edge's carriers at 300 K", "program": "The DFT code and BoltzTraP2 26.3.1", "known_error": "In our tests against HSE06 with spin–orbit coupling, r²SCAN's mean masses were 8% off for the electrons of 12 semiconductors and 13% off for the holes of nine, which were mostly too light."}, "notes": ["The layers lie in the ab plane.", "A carrier's mass is the harmonic mean over directions.", "The distance to the next band is the least at one k-point, among the states within 0.1 eV of the edge.", "Spin–orbit coupling on its heavy atoms can change the masses markedly.", "Coordinates of k are in the reciprocal axes of the conventional cell."], "caution": "The crystal's structure or ground state is in some doubt; see the notes after the results.", "structure": {"cell": {"a": 3.951, "b": 4.58, "c": 11.187}, "sites": [["Sn", "2a", 0, 0.1354, 0], ["Ge", "2b", 0.5, 0.3762, 0.2366], ["Se", "2a", 0, 0.261, 0.7542], ["Se", "2b", 0.5, 0.2692, 0.4585]], "relaxed_in": "r²SCAN+rVV10", "starting_structure": "a calculated one from the Materials Project"}, "values": {"electron_mass_mₑ": 0.35, "electron_masses_by_direction_mₑ": {"along c": 0.26, "along b": 0.32, "along a": 0.63}, "electron_mass_within_layers_mₑ": 0.43, "electron_density_of_states_mass_mₑ": 0.6, "effective_density_of_conduction_states_at_300_K_per_cm3": 1.2e+19, "conduction_bottom_at": "near k = (0.5, 0.1, 0)", "distance_to_the_next_conduction_band_eV": 0.31, "hole_mass_mₑ": 0.53, "hole_masses_by_direction_mₑ": {"along b": 0.45, "along a": 0.53, "along c": 0.65}, "hole_mass_within_layers_mₑ": 0.49, "hole_density_of_states_mass_mₑ": 1.3, "effective_density_of_valence_states_at_300_K_per_cm3": 3.9e+19, "valence_top_at": "zone-boundary point k = (0, 0.5, 0)", "distance_to_the_next_valence_band_eV": 0.09}, "ground_state": {"method": "r²SCAN+rVV10", "program": "dft", "energy_above_hull_meV_per_atom": 21, "magnetic_order": "none"}, "notes_on_the_results": {"notes": ["The remaining notes are on the crystal's structure and ground state.", "At its size, the gap in r²SCAN+rVV10 is typically 20 to 40% too narrow, by our tests, and can be under half the real one."]}, "run_times": {"this_property": ["r²SCAN+rVV10 single point with band energies, 2 runs (8 atoms, 120 k-points): 16 s (bands at 2 k-points) and 32 s (bands at 60 k-points) on 4 vCPUs (AMD EPYC).", "r²SCAN+rVV10 single point with band energies, 5 runs (8 atoms, 120 k-points): from 15 s (bands at 264 k-points) to 28 s (bands at 320 k-points) on 16 vCPUs (AMD EPYC), summing to 1.7 min.", "BoltzTraP2, band interpolation and Boltzmann transport (8 atoms, 5 bands, 809 irreducible k-points): 41 s on 4 vCPUs (Intel Xeon).", "Together these used 33 vCPU-minutes."]}}